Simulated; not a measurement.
{"formula": "Rb3PdH5", "space_group": "P4/mbm", "property": "point defect", "of": {"defect": "Ca on Rb's site", "site": ["Rb", "4h", 0.1841, 0.6841, 0.5]}, "method": {"name": "r²SCAN supercell at one k-point, searched from several starting structures in PBEsol, corrected for its size, and set against HSE06's band edges", "program": "VASP 6.6.1, with our DFT code for the band edges and the permittivity, and pydefect 0.10.1 for the correction"}, "notes": ["Charges from +1 to −1 were calculated, in a supercell of 54 atoms whose images lie 9.8 Å apart. There, at one mean-value k-point, away from Γ, VASP relaxed twelve defect structures with PBEsol, and then, with r²SCAN, the best at each charge that the defect held. A relaxation stops, often at its first step in the second functional, once it is predicted to gain under 4 meV more in the first or 8 meV in the second, and that gain is counted. One that runs out of steps may have up to 50 meV left. The size correction (after Kumagai and Oba) uses a static permittivity of 7.9 to 8.9 by axis. Of two sites it is on the one that is lowest at a charge of +1, by 0.50 eV in PBEsol. Its other charges were started only there, and on another site its levels may differ.", "Only the nearest neighbours are listed, so longer bonds may be left out. In such a compound of Pd, HSE06's gap may be too wide as well as too narrow, and the levels' depths err with it. The edges' error also passes into the formation energies of charged states, and of those with a shallow or localised carrier.", "The remaining notes are on the crystal's structure and ground state.", "The gap in r²SCAN is typically 20 to 30% too narrow, by our tests."], "caution": "Some of these results are doubtful; see the notes after them.", "values": {"host_band_gap_eV": 3.8, "stable_charges": [1, 0], "further_charges_may_be_stable": true, "transition_levels": [{"charges": "+1/0", "above_valence_band_eV": null, "below_conduction_band_eV": null}], "formation_energy_with_fermi_level_at_valence_band_top_eV": {"+1": -1.76, "0": null, "-1": 4.73}, "formation_energy_with_fermi_level_in_mid_gap_eV": 0.14, "growth_for_these_energies": {"chemical_potentials_from_elements_at_0_K_eV": {"Ca": -1.3, "Rb": -0.03}, "in_equilibrium_with": ["solid RbH from the Materials Project", "solid CaPd₂ from the Materials Project", "solid Rb₂PdH₂ (structure by analogy)"]}, "unpaired_electrons": {"+1": 0, "0": 1}}, "structure": {"cell": {"a": 7.727, "c": 6.024}, "sites": [["Rb", "2a", 0, 0, 0], ["Rb", "4h", 0.1841, 0.6841, 0.5], ["Pd", "2d", 0, 0.5, 0], ["H", "2b", 0, 0, 0.5], ["H", "8k", 0.3922, 0.8922, 0.1911]], "relaxed_in": "r²SCAN", "starting_structure": "a measured one, of the deuterated compound, from the Crystallography Open Database"}, "ground_state": {"method": "r²SCAN", "program": "our DFT code", "energy_above_hull_meV_per_atom": 0, "magnetic_order": "none"}, "notes_on_the_results": {"notes": ["Aligned by the mean electrostatic potential, HSE06's valence-band top lies 0.47 eV below r²SCAN's, and its conduction-band bottom 0.28 eV above r²SCAN's, whose gap is 3.05 eV with the supercell's settings. Unless it is said below, a deep level stays put while those edges move, so its depth changes by that edge's shift.", "It isn't known whether the defect can turn negative.", "At a charge of +1, it has 8 H at 2.33 to 2.76 Å, where Rb had 8 H at 2.83 to 2.98 Å. At a charge of 0 the defect has the localised electron. 52% of its orbital is on one Pd, with 8% on one Ca nearby. The Pd's 4 bonds to H, of 1.65 Å, lengthen by 0.13 Å.", "At a charge of −1 it or the atoms near it can rearrange, but the best such structure that was found misses being stable by 0.11 eV where it comes nearest: it has 7 H at 2.28 to 2.88 Å, where Rb had 8 H at 2.83 to 2.98 Å (of which 2 H are now 3.38 to 4.25 Å away), and lies 0.4 Å off the site, and 2 H atoms have moved 2.1 to 2.4 Å off their sites.", "By these energies the crystal can't form from H₂ at 1000 K and 1 bar (−0.71 eV for H), so the growth that needs the least of that gas is taken, whether or not it is the best.", "The following capture's numbers are only for information, and aren't settled, since the energy of one of its two charges isn't. At a charge of 0 the defect can capture a hole from the valence-band top, which frees 2.58 eV. The atoms then move, by 4.1 amu^½ Å in mass-weighted distance, and give 1.03 eV to phonons, so the emission peaks at 1.55 eV. Of that relaxation, 0.39 eV is the correction for the cell's size, mostly for the ions' polarisation beyond it. The motion and its forces are only those within the cell. By the forces that set off that motion, the phonons' mean energy is 161 meV, and so the Huang–Rhys factor is 6.4. That makes the band 0.96 eV wide at half its height in the cold, and 0.96 eV at 300 K. The two states' parabolas cross 0.59 eV up, which is the classical barrier to capture without light. Any error in HSE06's gap passes into these energies.", "At a charge of −1 the extra electrons spread widely from each of the search's usual starting structures that settled in PBEsol, whose conduction band lies too low. So four distorted starting structures were relaxed again at a k-point where that band lies 0.31 eV higher. The lowest structure that kept those electrons localised was relaxed in r²SCAN at the usual k-point, and kept them there too.", "At a charge of 0 the electron is loosely trapped. In our tests such ones came out up to 1.1 eV deeper than in HSE06, so that charge's energy and levels aren't settled.", "These numbers aren't settled, and are only for information. With the Fermi level at the valence-band top, the formation energy came out at 0.82 eV at a charge of 0. A localised carrier's energy is from an orbital of the distorted cell without it, and moves with its band edge from r²SCAN to HSE06. Counted from the valence-band top, the runs put the level (+1/0) at 2.58 eV.", "With the Fermi level less than 1.76 eV above the valence-band top its energy is below zero, so it would form until it had pushed the Fermi level back."], "on_the_method": {"known_error": "Twenty donors' levels were 0.15 eV from measured ones on average, but the seven deeper than 0.1 eV were 0.4 off and the worst 1.4; formation energies were 0.5 eV off for Schottky and Frenkel pairs, nearly all in halides, and a like calculation of neutral oxygen vacancies was 0.8 eV off."}}, "run_times": {"this_property": ["Our DFT code, r²SCAN single point (18 atoms, 36 k-points): 14 s on 4 vCPUs (Intel Xeon).", "Our DFT code, HSE06 single point with band energies (18 atoms, 3×3×3 k-mesh, bands at 2 k-points): 23 s on 16 vCPUs (AMD EPYC).", "Our DFT code, r²SCAN single point with band energies (18 atoms, 54 k-points, bands at 4 k-points): 17 s on 4 vCPUs (Intel Xeon).", "Our DFT code, r²SCAN DFPT Γ-point phonons, permittivity and Born charges with their ground state (18 atoms, 36 k-points, further k-points of its own for the field's response): 17 s on 16 vCPUs (AMD EPYC).", "pydefect, finite-size charge corrections, 18 runs: 2 to 4 s each on 4 vCPUs (AMD EPYC), summing to 41 s.", "Its runs, timed or not, include those on the perfect crystal, and any on an element, but not those behind its hull of competing phases."]}}